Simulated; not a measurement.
{"material": "amorphous Si₈₄Sr₁₆ oxynitride with 74% N", "nominal_atomic_percent": {"N": 42.42, "O": 14.9, "Si": 35.85, "Sr": 6.83}, "how_its_cells_were_made": "The learned potential PET-MAD-S 1.6 cooled 6 melts of about 102 atoms (starting temperature 4000 to 4300 K) at 88 to 94 K/ps, with its pressure corrected to DFT's, to 45% of their starting temperature, and then to 300 K in a few ps. VASP, in r²SCAN+rVV10 without spin, then relaxed each glass's atoms and volume at 0 K. Springs kept the hot anions from pairing. So fast a quench leaves more disorder than a real glass has, and the composition may really crystallise or unmix.", "cell": "Number 1 of 6. One cell's values scatter about the glass's.", "atoms_in_the_cell": {"N": 44, "O": 15, "Si": 37, "Sr": 7}, "structure": {"method": "A learned potential's quench, last relaxed in r²SCAN+rVV10 by our DFT code.", "cubic_cell_side_angstrom": 10.893, "positions_angstrom": {"N": [[8.66, 2.69, 5.23], [2.12, 3.27, 0.48], [5.26, 7.84, 8.6], [9.5, 4.5, 6.94], [2.41, 1.83, 8.61], [6.34, 0.41, 10.53], [9.9, 5.13, 9.43], [10.8, 8.66, 2.4], [7.87, 2.46, 7.95], [1.69, 0.24, 1.82], [7.48, 1.17, 3.17], [5.87, 7.02, 5.93], [3.62, 8.64, 6.16], [4.83, 5.31, 4.09], [3.39, 6.25, 7.37], [8.15, 10.73, 5.78], [7.77, 8.68, 10.02], [5.13, 2.29, 7.67], [8.37, 9.52, 3.42], [6.54, 4.29, 6.27], [1.59, 10.48, 4.65], [1.27, 4.54, 7.92], [1.15, 5.86, 1.99], [2.0, 7.99, 3.58], [4.83, 1.6, 1.96], [8.52, 7.15, 2.23], [10.64, 2.15, 8.52], [8.47, 7.66, 5.25], [10.22, 0.97, 4.36], [3.89, 10.64, 3.93], [0.65, 2.84, 5.87], [5.47, 2.22, 4.75], [10.51, 9.27, 5.26], [10.75, 3.51, 3.26], [5.75, 6.36, 1.64], [5.89, 9.9, 1.99], [3.35, 3.47, 6.35], [7.81, 6.58, 7.96], [1.06, 10.66, 9.96], [10.78, 6.93, 7.98], [8.61, 10.21, 1.13], [3.57, 0.63, 6.26], [2.7, 2.09, 3.99], [7.81, 5.05, 0.3]], "O": [[7.35, 8.86, 7.36], [8.74, 0.29, 9.39], [10.56, 4.07, 0.7], [8.81, 2.69, 10.46], [2.02, 8.45, 0.75], [10.31, 6.11, 4.1], [3.73, 10.38, 0.25], [1.5, 5.77, 10.32], [4.09, 4.29, 1.64], [3.58, 4.23, 9.12], [0.58, 0.07, 7.18], [4.17, 2.29, 10.6], [6.41, 3.7, 2.54], [7.58, 5.53, 4.21], [1.77, 4.86, 4.49]], "Si": [[6.93, 7.96, 8.79], [2.1, 3.33, 5.05], [4.52, 7.47, 7.07], [5.18, 0.07, 0.88], [7.71, 10.3, 10.54], [2.87, 2.92, 9.84], [8.44, 1.07, 4.67], [10.3, 2.69, 4.64], [3.75, 2.76, 1.25], [9.14, 8.81, 2.08], [5.3, 4.96, 2.54], [8.74, 6.6, 3.91], [0.49, 5.04, 3.41], [9.33, 5.89, 8.0], [9.01, 1.89, 9.0], [2.08, 10.24, 0.42], [7.37, 6.28, 1.27], [0.03, 3.48, 7.35], [3.19, 10.04, 5.47], [0.72, 9.07, 3.9], [0.55, 5.72, 8.98], [2.97, 4.72, 7.64], [8.78, 9.35, 5.03], [7.38, 10.49, 2.43], [4.1, 1.26, 4.69], [9.21, 4.32, 10.71], [6.1, 2.2, 3.08], [7.39, 7.45, 6.51], [5.3, 3.16, 6.23], [0.96, 0.87, 8.68], [2.37, 0.47, 3.29], [1.31, 7.65, 2.06], [8.1, 3.5, 6.63], [0.16, 0.0, 5.55], [1.16, 4.73, 0.7], [3.55, 1.87, 7.37], [6.13, 5.52, 5.08]], "Sr": [[6.3, 3.15, 9.85], [10.03, 9.18, 8.6], [1.47, 6.96, 5.96], [4.77, 8.12, 3.53], [3.95, 6.98, 10.46], [6.47, 0.21, 7.67], [10.4, 1.55, 1.51]]}}, "density": {"method": "The volume that VASP's r²SCAN+rVV10 gave after the learned potential's quench.", "known_error": "It was 4% from the measured density (root mean square) in 45 oxide glasses and dense films.", "g_per_cm3": 3.22}, "thermal_conductivity": {"method": "Calculated by the harmonic theory of Allen and Feldman, in r²SCAN+rVV10 without spin, by our plane-wave PAW DFT code. That relaxed the cell's atoms again at its volume, to 0.003 eV/Å, and found its force constants by perturbation theory, at 500 eV and Γ. They were interpolated to 4×4×4 wavevectors, with the long-ranged forces of the Born charges. A mode's diffusivity sums its couplings to the others by the heat flux, and we gave that sum's delta function a Gaussian's standard deviation of 1.6 meV, which is four spacings of the lower half of the modes. The modes have Bose–Einstein statistics, and the structure is frozen at every temperature. Anharmonicity, the long free paths of sound waves, any electrons' heat and a film's interfaces are left out.", "known_error": "It usually reads low, and it failed its check on films. For about 55 bulk oxide glasses at room temperature, it gave a median 0.8 of the measured value, and 0.65 to 1.1 for eight in ten. About a quarter of those were measured as diffusivities, which we multiplied by our own heat capacities. For 19 oxide and nitride films the median was 0.8 too, but that range was 0.5 to 1.6, and it predicted the changes between one laboratory's films no better than assuming none. In–Zn and In–Ga–Zn oxides read 0.45 to 0.75, and no oxide of Hf or Zr could be checked. Other temperatures are nearly unchecked, and the cold values can be much lower still, as Si₃N₄'s was at 100 K.", "at_300_k_w_per_m_k": 0.967, "along_x_y_and_z_at_300_k_w_per_m_k": [0.924, 0.973, 1.0], "by_temperature_w_per_m_k": {"100 K": 0.373, "150 K": 0.586, "200 K": 0.749, "250 K": 0.873, "300 K": 0.967, "400 K": 1.09, "500 K": 1.17, "600 K": 1.22}}, "dielectric_response": {"method": "Perturbation theory in r²SCAN+rVV10 by our DFT code, on a shifted 2×2×2 mesh, with the ions' part from the harmonic modes at Γ. One soft mode can dominate that part in a cell.", "known_error": "These weren't themselves checked against measurements. In 356 oxide cells both constants were a median 2% above those of a method in VASP, whose static constant erred by about 25% against measured oxides. That one was 1.6 to 1.8 times too high for five of nine films with much La or Zr, and only 0.4 to 0.6 of the four highest measured constants, those of Nb₂O₅, SrTa₂O₆, LaLuO₃ and a bismuth borate.", "electronic_dielectric_constant": 3.66, "static_dielectric_constant": 9.38, "mean_born_charges_e": {"N": -2.34, "O": -2.04, "Si": 3.13, "Sr": 2.54}}, "run_times": ["r²SCAN+rVV10 relaxation, perturbation theory with a field and Allen–Feldman sums in our DFT code (103 atoms): 369 s on 16 vCPUs (AMD EPYC)."]}